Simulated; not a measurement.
{"material": "Mg on AlSb(001)", "family": "semiconductors under one contact", "design": {"semiconductor": "AlSb", "face": "(001)", "contact": "Mg"}, "name": "Mg on AlSb(001)", "semiconductor": "AlSb", "semiconductor_face": "(001)", "contact": "Mg", "contact_structure": "hcp", "contact_space_group": "P6_3/mmc", "spin": "none, so any magnetic order is left out", "terminating_element": null, "segregated_element": null, "method": "Periodic cells of alternating semiconductor and contact, each with two interfaces and its own orientation of the contact, which takes the strain. The learned potential PET-MAD chose each cell's endings and arrangement. Our DFT code then relaxed all but the semiconductor's middle in r²SCAN (PAW, 480 eV). A barrier joins r²SCAN's Fermi level to the bulk's HSE06 band edges through the electrostatic potential in that middle, with spin–orbit coupling in the valence edge. It and the interface energy are means of the cell's two interfaces. The interface energy is against the bulk semiconductor and the strained contact, whose strain energy is the learned potential's, at the chemical potentials given, and against the pure element for any added atoms. A relaxation has settled once its forces are under 0.12 eV/Å and the next step promises under 0.03 eV, or once they are under 0.35 eV/Å and two steps have gained under 0.03 eV.", "check_against_measurements": {"summary": "The calculated electron barriers were compared with 84 published values, for cleanly laid metals and a few silicides on 16 semiconductors, and their difference between two semiconductors under one contact was 0.42 eV off (root mean square), or 0.38 eV without two partly finished cases. Diamond, SiC, GaN and ZnO were then set aside, as their barriers had been 0.6 to 1.2 eV off in separate checks of changing the contact, and on the other eleven it was 0.30 eV off, against 0.58 eV for predicting none, with barriers that were 0.16 eV too low on average, and nearly 0.4 eV on ZnS, ZnTe and CdTe. The difference between two contacts on one III–V crystal was worse than predicting none, and so was that between two nitrides or other such compounds on Si or Ge. On Ge, counting a later comparison, six of the seven contacts that were calculated under 0.35 eV measure 0.49 to 0.60. The ordered alloys, InAs, GaSb, AlSb, AlP, BP, BAs, BeTe, CdSe, the polar faces of CdS, compound contacts on any of these but Si and Ge, hole barriers, interface energies and the effect of changing the face are unchecked.", "properties": {"electron barrier": {"bar": "missed, with an error in a change of 0.42 eV, against a bar of 0.40 and 1.50 for predicting no change, once two partly finished cases are counted", "least_change_taken_as_resolved": "0.45 eV"}}, "failed": {"a barrier's change between two contacts on one III–V crystal": "an error in a change of 0.22 eV, against a bar of 0.40 and 0.17 for predicting no change", "a barrier's change between two nitrides or other such compounds on Si or Ge": "an error in a change of 0.36 eV, against a bar of 0.40 and 0.26 for predicting no change"}}, "notes": ["every interface is clean and at 0 K; the search lets the outer 3 to 4 Å of each crystal mix, which for a reactive metal can take up most or all of the contact, as that may be only 11 Å thick", "the search is short and can miss the lowest arrangement, and the barriers have no image lowering or band bending", "the k-mesh is shifted to leave out the zone's centre, so states at a band's very edge aren't sampled; a negative barrier means that the Fermi level lies in the band, and its size is rough", "VASP supplied the band edges' small steps from the k-mesh to the true extrema, and the spin–orbit shift"], "caution": "Some of these results are doubtful; see the notes after them.", "electron_barrier_eV": 0.78, "hole_barrier_eV": 0.79, "hse06_band_gap_eV": 1.57, "interface_energy_J_per_m2": 0.15, "values_are": "means over the cells", "cells_without_a_result": 0, "barrier_standard_error_eV": 0.07, "barrier_standard_error_is": "from the 0.14 eV by which such a contact's cells usually scatter", "chemical_potentials_against_the_elements_eV": {"Al": -0.27, "Sb": -0.27, "Mg": 0.0}, "cells": [{"contact_face": "(10-11)", "contact_strains_percent": [4.4, -1.6], "area_angstrom2": 57.3, "formula": "Al24Mg33Sb29", "electron_barrier_eV": 0.64, "hole_barrier_eV": 0.93, "interface_energy_J_per_m2": 0.14, "rough_electron_barriers_at_the_semiconductors_upper_and_lower_faces_from_the_field_in_its_middle_eV": [0.56, 0.73], "k_mesh": [4, 4, 1], "largest_force_eV_per_angstrom": 0.052, "relaxation_settled": true, "thickest_mixed_layer_angstrom": 2.8, "contact_atoms": 33, "contact_atoms_over_3.6_angstrom_from_the_semiconductors": 16, "structure_from_the_learned_potential": {"lattice_angstrom": [[4.37, 4.37, 0.0], [-8.74, 4.37, 0.0], [3.207, -2.218, 41.323]], "species": ["Mg", "Mg", "Mg", "Mg", "Mg", "Mg", "Sb", "Mg", "Mg", "Mg", "Mg", "Sb", "Sb", "Sb", "Al", "Al", "Al", "Sb", "Sb", "Sb", "Al", "Al", "Al", "Sb", "Sb", "Sb", "Al", "Al", "Al", "Sb", "Sb", "Sb", "Al", "Al", "Al", "Sb", "Sb", "Sb", "Al", "Al", "Al", "Sb", "Sb", "Sb", "Al", "Al", "Al", "Sb", "Sb", "Sb", "Al", "Al", "Al", "Sb", "Sb", "Sb", "Al", "Al", "Al", "Sb", "Sb", "Mg", "Sb", "Mg", "Mg", "Mg", "Mg", "Sb", "Mg", "Mg", "Mg", "Mg", "Mg", "Mg", "Mg", "Mg", "Mg", "Mg", "Mg", "Mg", "Mg", "Mg", "Mg", "Mg", "Mg", "Mg"], "cartesian_positions_angstrom": [[-8.67, 4.434, -18.042], [-2.855, 1.658, -18.064], [-5.736, 2.997, -17.667], [-0.084, 3.172, -17.711], [-2.871, 4.667, -17.502], [-5.883, 5.953, -17.382], [2.202, 4.073, -16.166], [-8.082, 4.393, -14.982], [-0.686, 4.467, -14.962], [-4.427, 4.339, -14.924], [2.189, 4.396, -13.35], [-4.367, 6.59, -13.231], [-0.021, 2.213, -13.222], [0.031, 6.542, -13.179], [-2.192, 6.544, -11.661], [-6.551, 6.444, -11.593], [-2.168, 2.302, -11.539], [2.183, 4.361, -10.094], [-6.55, 4.307, -10.04], [-2.192, 4.443, -10.007], [4.361, 4.372, -8.516], [0.013, 4.372, -8.503], [-4.381, 4.375, -8.473], [-4.374, 6.568, -6.957], [0.001, 2.183, -6.967], [-4.364, 2.18, -6.955], [-2.185, 2.185, -5.408], [-2.185, 6.555, -5.408], [2.185, 2.185, -5.408], [-2.185, 4.37, -3.863], [-6.555, 4.37, -3.863], [2.185, 4.37, -3.863], [-8.74, 4.37, -2.318], [0.0, 4.37, -2.318], [-4.37, 4.37, -2.318], [0.0, 2.185, -0.772], [-4.37, 2.185, -0.772], [-4.37, 6.555, -0.772], [-2.185, 6.555, 0.772], [-6.555, 6.555, 0.772], [-2.185, 2.185, 0.772], [-6.555, 4.37, 2.318], [2.185, 4.37, 2.318], [-2.185, 4.37, 2.318], [0.0, 4.37, 3.863], [-4.37, 4.37, 3.863], [0.0, 0.0, 3.863], [-4.37, 2.185, 5.408], [-4.37, 6.555, 5.408], [0.0, 2.185, 5.408], [-6.558, 6.556, 6.952], [-2.183, 2.187, 6.948], [-2.187, 6.554, 6.925], [-2.265, 4.386, 8.48], [-6.47, 4.35, 8.478], [2.182, 4.378, 8.526], [-8.624, 4.331, 9.983], [-0.12, 4.418, 9.995], [-4.368, 4.35, 10.136], [0.0, 2.192, 11.55], [-4.468, 6.548, 11.681], [2.186, 4.375, 11.765], [-4.297, 2.182, 11.742], [-2.253, 6.624, 13.426], [-6.798, 6.002, 13.518], [-1.89, 2.712, 13.573], [-4.374, 4.305, 13.98], [2.363, 4.357, 14.583], [-2.201, 4.934, 16.024], [-4.913, 6.551, 16.072], [0.474, 3.429, 16.357], [-6.488, 3.807, 16.225], [-3.625, 2.148, 16.329], [-0.682, 0.762, 16.888], [-4.198, 4.49, 18.438], [1.753, 1.623, 18.525], [-1.424, 3.105, 18.627], [-1.345, 6.161, 18.814], [-4.222, 7.572, 18.978], [1.472, 4.708, 19.023], [-6.232, 4.101, 20.895], [-0.417, 1.237, 20.922], [-3.356, 2.613, 21.041], [-3.44, 5.695, 21.272], [2.332, 2.901, 21.384], [-0.583, 4.273, 21.425]]}, "structure_relaxed_in_r2scan": {"lattice_angstrom": [[4.37, 4.37, 0.0], [-8.74, 4.37, 0.0], [3.084, -2.267, 41.28]], "species": ["Mg", "Mg", "Mg", "Mg", "Mg", "Mg", "Sb", "Mg", "Mg", "Mg", "Mg", "Sb", "Sb", "Sb", "Al", "Al", "Al", "Sb", "Sb", "Sb", "Al", "Al", "Al", "Sb", "Sb", "Sb", "Al", "Al", "Al", "Sb", "Sb", "Sb", "Al", "Al", "Al", "Sb", "Sb", "Sb", "Al", "Al", "Al", "Sb", "Sb", "Sb", "Al", "Al", "Al", "Sb", "Sb", "Sb", "Al", "Al", "Al", "Sb", "Sb", "Sb", "Al", "Al", "Al", "Sb", "Sb", "Mg", "Sb", "Mg", "Mg", "Mg", "Mg", "Sb", "Mg", "Mg", "Mg", "Mg", "Mg", "Mg", "Mg", "Mg", "Mg", "Mg", "Mg", "Mg", "Mg", "Mg", "Mg", "Mg", "Mg", "Mg"], "cartesian_positions_angstrom": [[-8.668, 4.494, -18.021], [-2.786, 1.686, -18.072], [-5.734, 3.023, -17.676], [-0.062, 3.166, -17.704], [-2.85, 4.687, -17.467], [-5.898, 5.972, -17.367], [2.173, 4.069, -16.186], [-8.021, 4.381, -14.997], [-0.711, 4.415, -14.968], [-4.496, 4.357, -14.926], [2.199, 4.383, -13.397], [-4.388, 6.591, -13.204], [-0.032, 2.193, -13.209], [0.024, 6.53, -13.189], [-2.192, 6.54, -11.661], [-6.568, 6.439, -11.587], [-2.184, 2.284, -11.55], [2.169, 4.356, -10.076], [-6.553, 4.304, -10.025], [-2.195, 4.426, -10.006], [4.357, 4.363, -8.519], [0.002, 4.366, -8.501], [-4.38, 4.371, -8.479], [-4.376, 6.563, -6.945], [-0.002, 2.176, -6.957], [-4.367, 2.178, -6.946], [-2.185, 2.185, -5.408], [-2.185, 6.555, -5.408], [2.185, 2.185, -5.408], [-2.185, 4.37, -3.863], [-6.555, 4.37, -3.863], [2.185, 4.37, -3.863], [-8.74, 4.37, -2.318], [0.0, 4.37, -2.318], [-4.37, 4.37, -2.318], [0.0, 2.185, -0.772], [-4.37, 2.185, -0.772], [-4.37, 6.555, -0.772], [-2.185, 6.555, 0.772], [-6.555, 6.555, 0.772], [-2.185, 2.185, 0.772], [-6.555, 4.37, 2.318], [2.185, 4.37, 2.318], [-2.185, 4.37, 2.318], [0.0, 4.37, 3.863], [-4.37, 4.37, 3.863], [0.0, 0.0, 3.863], [-4.37, 2.185, 5.408], [-4.37, 6.555, 5.408], [0.0, 2.185, 5.408], [-6.556, 6.558, 6.966], [-2.181, 2.18, 6.956], [-2.187, 6.555, 6.934], [-2.251, 4.376, 8.465], [-6.48, 4.352, 8.478], [2.186, 4.377, 8.529], [-8.623, 4.331, 10.013], [-0.121, 4.417, 10.013], [-4.357, 4.344, 10.127], [0.004, 2.197, 11.559], [-4.461, 6.532, 11.673], [2.182, 4.381, 11.802], [-4.293, 2.178, 11.738], [-2.25, 6.593, 13.433], [-6.808, 5.997, 13.572], [-1.837, 2.735, 13.658], [-4.366, 4.282, 14.041], [2.47, 4.342, 14.566], [-2.15, 4.904, 16.034], [-4.903, 6.571, 16.119], [0.536, 3.405, 16.292], [-6.524, 3.828, 16.294], [-3.581, 2.1, 16.364], [-0.646, 0.798, 16.869], [-4.177, 4.501, 18.454], [1.741, 1.666, 18.534], [-1.37, 3.121, 18.6], [-1.374, 6.17, 18.865], [-4.226, 7.604, 18.968], [1.475, 4.732, 18.993], [-6.268, 4.116, 20.871], [-0.469, 1.238, 20.886], [-3.38, 2.64, 21.019], [-3.5, 5.726, 21.252], [2.289, 2.907, 21.348], [-0.638, 4.283, 21.399]]}}, {"contact_face": "(10-11)", "contact_strains_percent": [5.8, -2.9], "area_angstrom2": 76.4, "formula": "Al28Mg46Sb34", "electron_barrier_eV": 0.93, "hole_barrier_eV": 0.64, "interface_energy_J_per_m2": 0.11, "k_mesh": [4, 2, 1], "largest_force_eV_per_angstrom": 0.028, "relaxation_settled": true, "thickest_mixed_layer_angstrom": 1.1, "contact_atoms": 46, "contact_atoms_over_3.6_angstrom_from_the_semiconductors": 26, "structure_from_the_learned_potential": {"lattice_angstrom": [[4.37, 4.37, 0.0], [-8.74, 8.74, 0.0], [-0.785, -3.612, 38.071]], "species": ["Mg", "Mg", "Mg", "Mg", "Mg", "Mg", "Mg", "Mg", "Sb", "Mg", "Mg", "Mg", "Mg", "Mg", "Mg", "Mg", "Sb", "Sb", "Sb", "Sb", "Al", "Al", "Al", "Al", "Sb", "Sb", "Sb", "Sb", "Al", "Al", "Al", "Al", "Sb", "Sb", "Sb", "Sb", "Al", "Al", "Al", "Al", "Sb", "Sb", "Sb", "Sb", "Al", "Al", "Al", "Al", "Sb", "Sb", "Sb", "Sb", "Al", "Al", "Al", "Al", "Sb", "Sb", "Sb", "Sb", "Al", "Al", "Al", "Al", "Sb", "Sb", "Sb", "Sb", "Al", "Al", "Al", "Al", "Sb", "Sb", "Sb", "Sb", "Mg", "Mg", "Mg", "Mg", "Mg", "Mg", "Mg", "Sb", "Mg", "Mg", "Mg", "Mg", "Mg", "Mg", "Mg", "Mg", "Mg", "Mg", "Mg", "Mg", "Mg", "Mg", "Mg", "Mg", "Mg", "Mg", "Mg", "Mg", "Mg", "Mg", "Mg", "Mg"], "cartesian_positions_angstrom": [[-3.427, 11.932, -14.987], [-5.727, 9.746, -15.026], [-2.303, 4.304, -14.617], [-0.204, 6.566, -14.518], [2.152, 4.373, -14.48], [-2.427, 8.813, -14.551], [-4.547, 6.547, -14.433], [0.02, 2.135, -14.32], [-4.194, 10.263, -12.782], [-0.082, 8.566, -12.231], [-8.716, 8.658, -12.038], [-0.092, 4.569, -12.205], [-2.539, 6.648, -11.987], [-2.104, 2.204, -12.047], [1.97, 2.228, -11.804], [-6.055, 6.684, -11.635], [-2.214, 4.399, -10.162], [-2.107, 8.719, -10.067], [2.153, 4.472, -10.086], [-6.616, 8.836, -9.99], [-4.339, 8.759, -8.541], [-0.05, 4.374, -8.518], [0.005, 8.709, -8.48], [-8.775, 8.73, -8.45], [-0.013, 2.202, -6.959], [0.009, 6.536, -6.945], [-4.359, 6.562, -6.981], [-4.377, 10.905, -6.948], [-2.185, 10.925, -5.408], [2.185, 2.185, -5.408], [-2.185, 2.185, -5.408], [-2.185, 6.555, -5.408], [-6.555, 8.74, -3.863], [2.185, 4.37, -3.863], [-2.185, 4.37, -3.863], [-2.185, 8.74, -3.863], [0.0, 8.74, -2.318], [-4.37, 8.74, -2.318], [0.0, 0.0, -2.318], [0.0, 4.37, -2.318], [-4.37, 6.555, -0.772], [-4.37, 10.925, -0.772], [0.0, 2.185, -0.772], [0.0, 6.555, -0.772], [-2.185, 2.185, 0.772], [-2.185, 6.555, 0.772], [-2.185, 10.925, 0.772], [2.185, 2.185, 0.772], [-2.185, 4.37, 2.318], [-2.185, 8.74, 2.318], [-6.555, 8.74, 2.318], [2.185, 4.37, 2.318], [0.0, 0.0, 3.863], [0.0, 4.37, 3.863], [-4.37, 4.37, 3.863], [-4.37, 8.74, 3.863], [0.0, 2.185, 5.408], [0.0, 6.555, 5.408], [-4.37, 6.555, 5.408], [-4.37, 10.925, 5.408], [-2.187, 10.929, 6.928], [2.182, 2.173, 6.945], [-2.183, 2.204, 6.955], [-2.183, 6.548, 6.948], [-2.206, 8.755, 8.473], [2.166, 4.363, 8.481], [-6.54, 8.718, 8.498], [-2.181, 4.385, 8.538], [4.357, 4.328, 9.989], [-0.046, 8.748, 10.024], [-4.36, 8.69, 10.056], [0.023, 4.396, 10.082], [0.107, 2.117, 11.529], [-4.268, 10.888, 11.626], [-0.02, 6.629, 11.609], [-4.334, 6.526, 11.705], [-2.05, 2.685, 13.164], [-6.508, 10.704, 13.347], [-6.535, 6.632, 13.579], [-2.089, 6.18, 13.53], [-4.16, 8.637, 13.747], [-0.083, 0.021, 13.576], [-0.179, 8.647, 13.774], [1.526, 4.545, 14.318], [-6.602, 8.756, 15.851], [-2.199, 4.18, 15.968], [0.072, 6.293, 16.092], [-4.35, 10.879, 16.012], [-2.174, 8.509, 16.061], [-4.448, 6.421, 16.152], [1.009, 3.0, 16.555], [3.195, 5.301, 16.522], [-2.089, 6.226, 18.372], [0.087, 8.419, 18.36], [-5.512, 11.756, 18.664], [-7.708, 9.556, 18.605], [-4.474, 8.616, 18.432], [-2.289, 10.783, 18.462], [1.048, 5.254, 18.944], [-1.192, 3.121, 18.826], [-2.011, 8.311, 20.777], [-4.246, 6.179, 20.662], [3.482, 5.03, 21.174], [1.282, 2.841, 21.147], [-4.327, 10.527, 21.0], [-6.496, 8.353, 20.94], [1.092, 7.411, 21.237], [-1.084, 5.216, 21.248]]}, "structure_relaxed_in_r2scan": {"lattice_angstrom": [[4.37, 4.37, 0.0], [-8.74, 8.74, 0.0], [-0.889, -3.525, 38.07]], "species": ["Mg", "Mg", "Mg", "Mg", "Mg", "Mg", "Mg", "Mg", "Sb", "Mg", "Mg", "Mg", "Mg", "Mg", "Mg", "Mg", "Sb", "Sb", "Sb", "Sb", "Al", "Al", "Al", "Al", "Sb", "Sb", "Sb", "Sb", "Al", "Al", "Al", "Al", "Sb", "Sb", "Sb", "Sb", "Al", "Al", "Al", "Al", "Sb", "Sb", "Sb", "Sb", "Al", "Al", "Al", "Al", "Sb", "Sb", "Sb", "Sb", "Al", "Al", "Al", "Al", "Sb", "Sb", "Sb", "Sb", "Al", "Al", "Al", "Al", "Sb", "Sb", "Sb", "Sb", "Al", "Al", "Al", "Al", "Sb", "Sb", "Sb", "Sb", "Mg", "Mg", "Mg", "Mg", "Mg", "Mg", "Mg", "Sb", "Mg", "Mg", "Mg", "Mg", "Mg", "Mg", "Mg", "Mg", "Mg", "Mg", "Mg", "Mg", "Mg", "Mg", "Mg", "Mg", "Mg", "Mg", "Mg", "Mg", "Mg", "Mg", "Mg", "Mg"], "cartesian_positions_angstrom": [[-3.375, 11.903, -14.966], [-5.691, 9.719, -15.01], [-2.256, 4.27, -14.632], [-0.189, 6.572, -14.54], [2.179, 4.34, -14.485], [-2.435, 8.813, -14.541], [-4.524, 6.521, -14.435], [0.026, 2.122, -14.314], [-4.215, 10.262, -12.742], [-0.08, 8.568, -12.232], [-8.719, 8.653, -12.034], [-0.115, 4.568, -12.222], [-2.541, 6.662, -11.998], [-2.111, 2.216, -12.054], [1.954, 2.247, -11.795], [-6.061, 6.669, -11.633], [-2.232, 4.414, -10.152], [-2.112, 8.712, -10.049], [2.14, 4.495, -10.082], [-6.617, 8.835, -9.993], [-4.342, 8.771, -8.54], [-0.058, 4.379, -8.517], [0.004, 8.718, -8.464], [-8.782, 8.729, -8.457], [-0.013, 2.2, -6.959], [0.008, 6.536, -6.94], [-4.366, 6.576, -6.974], [-4.379, 10.912, -6.942], [-2.185, 10.925, -5.408], [2.185, 2.185, -5.408], [-2.185, 2.185, -5.408], [-2.185, 6.555, -5.408], [-6.555, 8.74, -3.863], [2.185, 4.37, -3.863], [-2.185, 4.37, -3.863], [-2.185, 8.74, -3.863], [0.0, 8.74, -2.318], [-4.37, 8.74, -2.318], [0.0, 0.0, -2.318], [0.0, 4.37, -2.318], [-4.37, 6.555, -0.772], [-4.37, 10.925, -0.772], [0.0, 2.185, -0.772], [0.0, 6.555, -0.772], [-2.185, 2.185, 0.772], [-2.185, 6.555, 0.772], [-2.185, 10.925, 0.772], [2.185, 2.185, 0.772], [-2.185, 4.37, 2.318], [-2.185, 8.74, 2.318], [-6.555, 8.74, 2.318], [2.185, 4.37, 2.318], [0.0, 0.0, 3.863], [0.0, 4.37, 3.863], [-4.37, 4.37, 3.863], [-4.37, 8.74, 3.863], [0.0, 2.185, 5.408], [0.0, 6.555, 5.408], [-4.37, 6.555, 5.408], [-4.37, 10.925, 5.408], [-2.188, 10.926, 6.939], [2.183, 2.165, 6.951], [-2.181, 2.194, 6.961], [-2.18, 6.54, 6.958], [-2.201, 8.746, 8.473], [2.175, 4.353, 8.477], [-6.538, 8.716, 8.504], [-2.161, 4.37, 8.532], [4.358, 4.32, 9.996], [-0.027, 8.739, 10.006], [-4.353, 8.675, 10.055], [0.043, 4.389, 10.083], [0.11, 2.112, 11.531], [-4.237, 10.871, 11.619], [-0.023, 6.619, 11.586], [-4.312, 6.502, 11.691], [-2.061, 2.663, 13.162], [-6.479, 10.677, 13.336], [-6.511, 6.615, 13.585], [-2.066, 6.174, 13.539], [-4.154, 8.606, 13.761], [-0.072, 0.008, 13.573], [-0.162, 8.639, 13.771], [1.539, 4.508, 14.282], [-6.587, 8.74, 15.845], [-2.194, 4.179, 15.969], [0.098, 6.269, 16.081], [-4.358, 10.883, 16.022], [-2.149, 8.496, 16.08], [-4.455, 6.437, 16.166], [1.01, 3.002, 16.543], [3.192, 5.318, 16.507], [-2.085, 6.231, 18.374], [0.08, 8.447, 18.348], [-5.508, 11.771, 18.668], [-7.691, 9.55, 18.583], [-4.477, 8.616, 18.451], [-2.286, 10.809, 18.472], [1.036, 5.287, 18.97], [-1.192, 3.137, 18.849], [-2.041, 8.354, 20.757], [-4.258, 6.211, 20.64], [3.435, 5.068, 21.156], [1.262, 2.886, 21.138], [-4.376, 10.589, 21.017], [-6.525, 8.403, 20.935], [1.046, 7.457, 21.235], [-1.11, 5.251, 21.258]]}}, {"contact_face": "(10-11)", "contact_strains_percent": [5.3, -2.5], "area_angstrom2": 95.5, "formula": "Al35Mg59Sb40", "electron_barrier_eV": 0.81, "hole_barrier_eV": 0.76, "interface_energy_J_per_m2": 0.17, "k_mesh": [4, 2, 1], "largest_force_eV_per_angstrom": 0.021, "relaxation_settled": true, "thickest_mixed_layer_angstrom": 0.0, "contact_atoms": 59, "contact_atoms_over_3.6_angstrom_from_the_semiconductors": 40, "structure_from_the_learned_potential": {"lattice_angstrom": [[4.37, 4.37, 0.0], [-13.11, 8.74, 0.0], [-2.195, 0.006, 37.275]], "species": ["Mg", "Mg", "Mg", "Mg", "Mg", "Mg", "Mg", "Mg", "Mg", "Mg", "Mg", "Mg", "Mg", "Mg", "Mg", "Mg", "Mg", "Mg", "Mg", "Mg", "Sb", "Sb", "Sb", "Sb", "Sb", "Al", "Al", "Al", "Al", "Al", "Sb", "Sb", "Sb", "Sb", "Sb", "Al", "Al", "Al", "Al", "Al", "Sb", "Sb", "Sb", "Sb", "Sb", "Al", "Al", "Al", "Al", "Al", "Sb", "Sb", "Sb", "Sb", "Sb", "Al", "Al", "Al", "Al", "Al", "Sb", "Sb", "Sb", "Sb", "Sb", "Al", "Al", "Al", "Al", "Al", "Sb", "Sb", "Sb", "Sb", "Sb", "Al", "Al", "Al", "Al", "Al", "Sb", "Sb", "Sb", "Sb", "Sb", "Al", "Al", "Al", "Al", "Al", "Sb", "Sb", "Sb", "Sb", "Sb", "Mg", "Mg", "Mg", "Mg", "Mg", "Mg", "Mg", "Mg", "Mg", "Mg", "Mg", "Mg", "Mg", "Mg", "Mg", "Mg", "Mg", "Mg", "Mg", "Mg", "Mg", "Mg", "Mg", "Mg", "Mg", "Mg", "Mg", "Mg", "Mg", "Mg", "Mg", "Mg", "Mg", "Mg", "Mg", "Mg", "Mg", "Mg", "Mg"], "cartesian_positions_angstrom": [[-2.179, 4.37, -14.44], [2.215, 4.385, -14.442], [-4.388, 6.529, -14.325], [-6.557, 8.726, -14.445], [-8.716, 10.935, -14.326], [-6.571, 4.34, -14.443], [-10.905, 8.753, -14.448], [-4.359, 2.18, -14.323], [-8.742, 6.541, -14.323], [0.026, 2.205, -14.326], [0.018, 4.376, -12.118], [-4.37, 4.354, -12.121], [-8.731, 8.739, -12.129], [2.209, 2.189, -11.975], [-4.373, 8.721, -12.126], [-8.719, 13.12, -12.127], [-6.561, 6.54, -11.975], [-2.187, 6.542, -11.978], [-6.543, 10.921, -11.972], [-2.161, 2.186, -11.98], [-10.922, 8.738, -10.093], [-6.557, 8.73, -10.094], [-2.186, 4.361, -10.091], [2.191, 4.369, -10.093], [-6.56, 4.357, -10.094], [-8.741, 8.743, -8.494], [4.372, 4.376, -8.494], [-4.374, 8.742, -8.494], [-4.375, 4.371, -8.496], [0.002, 4.374, -8.497], [0.002, 2.192, -6.963], [-8.74, 6.557, -6.964], [-8.739, 10.929, -6.966], [0.001, 6.556, -6.963], [-4.371, 6.556, -6.964], [-6.555, 10.925, -5.408], [-2.185, 6.555, -5.408], [-6.555, 6.555, -5.408], [2.185, 2.185, -5.408], [-2.185, 2.185, -5.408], [-10.925, 8.74, -3.863], [-6.555, 4.37, -3.863], [-6.555, 8.74, -3.863], [2.185, 4.37, -3.863], [-2.185, 4.37, -3.863], [-4.37, 8.74, -2.318], [0.0, 4.37, -2.318], [-4.37, 4.37, -2.318], [-8.74, 8.74, -2.318], [-8.74, 13.11, -2.318], [-8.74, 6.555, -0.772], [0.0, 6.555, -0.772], [-4.37, 6.555, -0.772], [-8.74, 10.925, -0.772], [0.0, 2.185, -0.772], [-2.185, 6.555, 0.772], [2.185, 2.185, 0.772], [-2.185, 2.185, 0.772], [-6.555, 6.555, 0.772], [-6.555, 10.925, 0.772], [-6.555, 4.37, 2.318], [2.185, 4.37, 2.318], [-2.185, 4.37, 2.318], [-6.555, 8.74, 2.318], [-10.925, 8.74, 2.318], [0.0, 4.37, 3.863], [-8.74, 8.74, 3.863], [-8.74, 13.11, 3.863], [-4.37, 4.37, 3.863], [-4.37, 8.74, 3.863], [0.0, 6.555, 5.408], [-8.74, 10.925, 5.408], [0.0, 2.185, 5.408], [-4.37, 6.555, 5.408], [-8.74, 6.555, 5.408], [2.184, 2.186, 6.94], [-6.556, 6.55, 6.945], [-6.556, 10.923, 6.94], [-2.186, 2.19, 6.946], [-2.186, 6.553, 6.95], [2.178, 4.368, 8.492], [-10.922, 8.74, 8.493], [-6.543, 8.741, 8.491], [-6.552, 4.37, 8.506], [-2.186, 4.366, 8.508], [-8.732, 8.727, 10.013], [-0.004, 0.009, 10.013], [-4.368, 8.682, 10.042], [0.001, 4.422, 10.041], [-4.37, 4.368, 10.05], [-8.737, 10.924, 11.602], [-8.734, 6.536, 11.608], [-0.0, 2.2, 11.608], [-0.005, 6.574, 11.634], [-4.362, 6.531, 11.635], [-2.219, 2.428, 13.44], [-6.56, 10.992, 13.47], [-6.521, 6.321, 13.444], [4.278, 4.409, 13.6], [-10.916, 10.865, 13.47], [-8.642, 8.705, 13.597], [-2.183, 6.555, 13.431], [-4.488, 8.669, 13.612], [0.127, 4.44, 13.614], [-4.33, 2.284, 15.904], [-10.924, 8.745, 15.791], [-6.635, 4.301, 15.82], [-2.164, 0.056, 15.825], [-8.767, 6.516, 15.917], [-2.113, 4.439, 15.819], [-6.572, 8.687, 15.822], [-4.414, 6.455, 15.904], [-8.737, 10.929, 15.917], [0.026, 2.231, 15.914], [-2.187, 6.556, 18.208], [-4.416, 8.691, 18.208], [-6.572, 10.912, 18.205], [4.392, 4.394, 18.204], [0.04, 4.42, 18.206], [-4.372, 4.369, 18.212], [-6.601, 6.504, 18.21], [-8.755, 8.724, 18.201], [-10.904, 10.948, 18.205], [-2.143, 2.235, 18.208], [-4.393, 6.534, 20.541], [-6.584, 8.712, 20.551], [-8.736, 10.931, 20.539], [2.209, 4.399, 20.551], [-2.167, 4.392, 20.557], [-6.579, 4.349, 20.558], [-8.772, 6.529, 20.541], [-10.921, 8.747, 20.552], [0.027, 2.214, 20.538], [-4.351, 2.207, 20.543]]}, "structure_relaxed_in_r2scan": {"lattice_angstrom": [[4.37, 4.37, 0.0], [-13.11, 8.74, 0.0], [-2.191, 0.008, 37.236]], "species": ["Mg", "Mg", "Mg", "Mg", "Mg", "Mg", "Mg", "Mg", "Mg", "Mg", "Mg", "Mg", "Mg", "Mg", "Mg", "Mg", "Mg", "Mg", "Mg", "Mg", "Sb", "Sb", "Sb", "Sb", "Sb", "Al", "Al", "Al", "Al", "Al", "Sb", "Sb", "Sb", "Sb", "Sb", "Al", "Al", "Al", "Al", "Al", "Sb", "Sb", "Sb", "Sb", "Sb", "Al", "Al", "Al", "Al", "Al", "Sb", "Sb", "Sb", "Sb", "Sb", "Al", "Al", "Al", "Al", "Al", "Sb", "Sb", "Sb", "Sb", "Sb", "Al", "Al", "Al", "Al", "Al", "Sb", "Sb", "Sb", "Sb", "Sb", "Al", "Al", "Al", "Al", "Al", "Sb", "Sb", "Sb", "Sb", "Sb", "Al", "Al", "Al", "Al", "Al", "Sb", "Sb", "Sb", "Sb", "Sb", "Mg", "Mg", "Mg", "Mg", "Mg", "Mg", "Mg", "Mg", "Mg", "Mg", "Mg", "Mg", "Mg", "Mg", "Mg", "Mg", "Mg", "Mg", "Mg", "Mg", "Mg", "Mg", "Mg", "Mg", "Mg", "Mg", "Mg", "Mg", "Mg", "Mg", "Mg", "Mg", "Mg", "Mg", "Mg", "Mg", "Mg", "Mg", "Mg"], "cartesian_positions_angstrom": [[-2.18, 4.365, -14.434], [2.22, 4.391, -14.433], [-4.396, 6.523, -14.352], [-6.565, 8.728, -14.435], [-8.715, 10.935, -14.349], [-6.578, 4.335, -14.433], [-10.898, 8.747, -14.436], [-4.363, 2.179, -14.351], [-8.747, 6.539, -14.348], [0.036, 2.206, -14.353], [0.016, 4.382, -12.143], [-4.375, 4.349, -12.142], [-8.733, 8.738, -12.141], [2.205, 2.194, -11.985], [-4.379, 8.721, -12.145], [-8.719, 13.12, -12.146], [-6.564, 6.536, -11.984], [-2.19, 6.544, -11.997], [-6.547, 10.922, -11.982], [-2.168, 2.186, -11.997], [-10.923, 8.74, -10.085], [-6.552, 8.732, -10.085], [-2.182, 4.365, -10.091], [2.196, 4.375, -10.086], [-6.561, 4.356, -10.086], [-8.738, 8.74, -8.48], [4.375, 4.372, -8.476], [-4.37, 8.736, -8.476], [-4.371, 4.367, -8.483], [0.006, 4.372, -8.483], [0.0, 2.188, -6.95], [-8.741, 6.554, -6.95], [-8.739, 10.925, -6.95], [0.0, 6.554, -6.951], [-4.37, 6.551, -6.95], [-6.555, 10.925, -5.408], [-2.185, 6.555, -5.408], [-6.555, 6.555, -5.408], [2.185, 2.185, -5.408], [-2.185, 2.185, -5.408], [-10.925, 8.74, -3.863], [-6.555, 4.37, -3.863], [-6.555, 8.74, -3.863], [2.185, 4.37, -3.863], [-2.185, 4.37, -3.863], [-4.37, 8.74, -2.318], [0.0, 4.37, -2.318], [-4.37, 4.37, -2.318], [-8.74, 8.74, -2.318], [-8.74, 13.11, -2.318], [-8.74, 6.555, -0.772], [0.0, 6.555, -0.772], [-4.37, 6.555, -0.772], [-8.74, 10.925, -0.772], [0.0, 2.185, -0.772], [-2.185, 6.555, 0.772], [2.185, 2.185, 0.772], [-2.185, 2.185, 0.772], [-6.555, 6.555, 0.772], [-6.555, 10.925, 0.772], [-6.555, 4.37, 2.318], [2.185, 4.37, 2.318], [-2.185, 4.37, 2.318], [-6.555, 8.74, 2.318], [-10.925, 8.74, 2.318], [0.0, 4.37, 3.863], [-8.74, 8.74, 3.863], [-8.74, 13.11, 3.863], [-4.37, 4.37, 3.863], [-4.37, 8.74, 3.863], [0.0, 6.555, 5.408], [-8.74, 10.925, 5.408], [0.0, 2.185, 5.408], [-4.37, 6.555, 5.408], [-8.74, 6.555, 5.408], [2.186, 2.188, 6.946], [-6.554, 6.55, 6.953], [-6.555, 10.922, 6.946], [-2.186, 2.19, 6.953], [-2.185, 6.556, 6.959], [2.179, 4.369, 8.486], [-10.924, 8.74, 8.482], [-6.547, 8.74, 8.487], [-6.548, 4.372, 8.503], [-2.19, 4.369, 8.502], [-8.736, 8.734, 10.008], [-0.001, 0.008, 10.008], [-4.368, 8.701, 10.033], [0.001, 4.41, 10.033], [-4.368, 4.37, 10.059], [-8.737, 10.926, 11.608], [-8.742, 6.546, 11.608], [0.007, 2.196, 11.608], [-0.001, 6.559, 11.621], [-4.365, 6.552, 11.621], [-2.216, 2.426, 13.45], [-6.56, 10.982, 13.495], [-6.52, 6.318, 13.451], [4.288, 4.414, 13.635], [-10.915, 10.875, 13.494], [-8.652, 8.702, 13.634], [-2.183, 6.557, 13.434], [-4.483, 8.668, 13.64], [0.116, 4.445, 13.641], [-4.317, 2.308, 15.914], [-10.922, 8.745, 15.827], [-6.647, 4.285, 15.847], [-2.163, 0.065, 15.861], [-8.775, 6.517, 15.927], [-2.094, 4.457, 15.846], [-6.572, 8.681, 15.86], [-4.423, 6.434, 15.915], [-8.736, 10.93, 15.925], [0.038, 2.23, 15.927], [-2.186, 6.556, 18.216], [-4.426, 8.678, 18.199], [-6.57, 10.908, 18.19], [4.389, 4.4, 18.188], [0.055, 4.436, 18.198], [-4.371, 4.371, 18.218], [-6.614, 6.49, 18.205], [-8.75, 8.72, 18.187], [-10.903, 10.953, 18.19], [-2.126, 2.253, 18.204], [-4.399, 6.525, 20.517], [-6.588, 8.709, 20.542], [-8.735, 10.932, 20.512], [2.22, 4.406, 20.542], [-2.16, 4.403, 20.548], [-6.582, 4.34, 20.548], [-8.775, 6.523, 20.521], [-10.921, 8.747, 20.549], [0.037, 2.224, 20.52], [-4.342, 2.218, 20.517]]}}, {"contact_face": "(0001)", "contact_strains_percent": [6.2, -5.3], "area_angstrom2": 114.6, "formula": "Al42Mg75Sb49", "electron_barrier_eV": 0.75, "hole_barrier_eV": 0.82, "interface_energy_J_per_m2": 0.19, "k_mesh": [4, 2, 1], "largest_force_eV_per_angstrom": 0.027, "relaxation_settled": true, "thickest_mixed_layer_angstrom": 2.8, "contact_atoms": 75, "contact_atoms_over_3.6_angstrom_from_the_semiconductors": 48, "structure_from_the_learned_potential": {"lattice_angstrom": [[-8.74, 0.0, 0.0], [-4.37, -13.11, 0.0], [5.177, 6.472, 38.511]], "species": ["Mg", "Mg", "Mg", "Mg", "Mg", "Mg", "Mg", "Mg", "Mg", "Mg", "Mg", "Mg", "Mg", "Mg", "Mg", "Mg", "Mg", "Mg", "Mg", "Mg", "Mg", "Mg", "Mg", "Mg", "Mg", "Sb", "Sb", "Sb", "Sb", "Sb", "Sb", "Al", "Al", "Al", "Al", "Al", "Al", "Sb", "Sb", "Sb", "Sb", "Sb", "Sb", "Al", "Al", "Al", "Al", "Al", "Al", "Sb", "Sb", "Sb", "Sb", "Sb", "Sb", "Al", "Al", "Al", "Al", "Al", "Al", "Sb", "Sb", "Sb", "Sb", "Sb", "Sb", "Al", "Al", "Al", "Al", "Al", "Al", "Sb", "Sb", "Sb", "Sb", "Sb", "Sb", "Al", "Al", "Al", "Al", "Al", "Al", "Sb", "Sb", "Sb", "Sb", "Sb", "Sb", "Al", "Al", "Al", "Al", "Al", "Al", "Sb", "Sb", "Sb", "Sb", "Sb", "Sb", "Al", "Al", "Al", "Al", "Al", "Al", "Sb", "Sb", "Sb", "Sb", "Sb", "Sb", "Mg", "Mg", "Mg", "Mg", "Mg", "Mg", "Mg", "Mg", "Mg", "Mg", "Mg", "Sb", "Mg", "Mg", "Mg", "Mg", "Mg", "Mg", "Mg", "Mg", "Mg", "Mg", "Mg", "Mg", "Mg", "Mg", "Mg", "Mg", "Mg", "Mg", "Mg", "Mg", "Mg", "Mg", "Mg", "Mg", "Mg", "Mg", "Mg", "Mg", "Mg", "Mg", "Mg", "Mg", "Mg", "Mg", "Mg", "Mg", "Mg", "Mg", "Mg"], "cartesian_positions_angstrom": [[-7.113, -10.437, -14.757], [-9.809, -8.3, -14.714], [-4.084, -9.417, -14.696], [-6.667, -7.447, -14.648], [-10.053, -11.301, -14.69], [-3.33, -3.369, -14.554], [-5.957, -1.201, -14.574], [-2.846, -0.349, -14.595], [-4.289, -12.351, -14.605], [-3.632, -6.398, -14.522], [-9.291, -5.351, -14.53], [-9.012, -2.281, -14.483], [-6.351, -4.314, -14.417], [-8.774, -12.554, -12.163], [-8.637, -9.385, -12.2], [-4.374, -4.913, -11.992], [-4.45, -8.09, -12.04], [-11.467, -10.898, -12.013], [-5.919, -10.988, -12.039], [-10.457, -6.567, -11.93], [-8.728, -3.822, -11.93], [-8.672, -0.625, -11.95], [-2.638, -2.16, -11.851], [-7.198, -6.499, -11.843], [-5.973, -2.244, -11.766], [-10.918, -8.764, -10.166], [-6.57, -8.792, -10.157], [-2.196, -4.391, -10.064], [-6.554, -13.052, -10.115], [-10.9, -13.058, -10.103], [-6.555, -4.403, -10.006], [-4.364, -8.749, -8.548], [-8.754, -8.748, -8.536], [-13.105, -13.092, -8.506], [-8.725, -13.092, -8.497], [-8.767, -4.369, -8.446], [-4.354, -4.378, -8.441], [-8.741, -6.579, -6.964], [-8.741, -2.163, -6.958], [-4.369, -6.587, -6.962], [-4.367, -2.167, -6.957], [-8.739, -10.912, -6.964], [-4.369, -10.911, -6.97], [-6.555, -10.925, -5.408], [-6.555, -6.555, -5.408], [-10.925, -10.925, -5.408], [-2.185, -6.555, -5.408], [-2.185, -2.185, -5.408], [-6.555, -2.185, -5.408], [-6.555, -8.74, -3.863], [-6.555, -4.37, -3.863], [-10.925, -8.74, -3.863], [-2.185, -4.37, -3.863], [-6.555, -13.11, -3.863], [-10.925, -13.11, -3.863], [0.0, 0.0, -2.318], [-4.37, -8.74, -2.318], [-4.37, 0.0, -2.318], [-8.74, -8.74, -2.318], [-8.74, -4.37, -2.318], [-4.37, -4.37, -2.318], [-4.37, -10.925, -0.772], [-4.37, -6.555, -0.772], [-8.74, -10.925, -0.772], [-8.74, -6.555, -0.772], [-8.74, -2.185, -0.772], [-4.37, -2.185, -0.772], [-6.555, -2.185, 0.772], [-10.925, -10.925, 0.772], [-2.185, -2.185, 0.772], [-6.555, -10.925, 0.772], [-6.555, -6.555, 0.772], [-10.925, -6.555, 0.772], [-10.925, -13.11, 2.318], [-10.925, -8.74, 2.318], [-6.555, -13.11, 2.318], [-6.555, -8.74, 2.318], [-6.555, -4.37, 2.318], [-2.185, -4.37, 2.318], [-4.37, -4.37, 3.863], [-4.37, 0.0, 3.863], [-8.74, -4.37, 3.863], [0.0, 0.0, 3.863], [-4.37, -8.74, 3.863], [-8.74, -8.74, 3.863], [-4.37, -2.185, 5.408], [-8.74, -10.925, 5.408], [-8.74, -2.185, 5.408], [-4.37, -10.925, 5.408], [-4.37, -6.555, 5.408], [-8.74, -6.555, 5.408], [-2.185, -6.591, 6.959], [-2.187, -2.154, 6.96], [-6.557, -6.642, 6.919], [-6.556, -2.103, 6.92], [-10.927, -10.918, 6.942], [-6.556, -10.932, 6.943], [-6.553, -4.373, 8.342], [-6.552, -8.78, 8.528], [-10.92, -13.072, 8.527], [-6.55, -13.089, 8.531], [-10.924, -8.764, 8.532], [-2.184, -4.374, 8.503], [-8.62, -4.367, 9.953], [-4.489, -4.38, 9.955], [-8.735, -8.736, 10.072], [-8.731, -0.007, 10.072], [-4.372, -8.731, 10.075], [-4.368, -0.006, 10.074], [-8.722, -6.516, 11.606], [-4.387, -2.231, 11.605], [-4.378, -6.523, 11.635], [-8.734, -2.219, 11.624], [-4.375, -10.924, 11.72], [-8.737, -10.924, 11.72], [-2.183, -4.372, 11.705], [-6.537, -2.819, 13.386], [-6.583, -5.962, 13.408], [-10.89, -7.076, 13.427], [-10.97, -10.321, 13.523], [-2.219, -1.658, 13.423], [-6.514, -11.537, 13.528], [-5.051, -8.645, 13.645], [-8.048, -0.103, 13.616], [-4.935, -0.021, 13.631], [-8.185, -8.731, 13.663], [-2.16, -4.365, 14.518], [-9.932, -8.593, 16.137], [-3.804, -6.325, 16.122], [-6.577, -4.401, 16.079], [-6.733, -7.444, 16.16], [-6.406, -1.348, 16.118], [-9.303, -2.446, 16.084], [-3.281, -0.226, 16.142], [-10.342, -11.535, 16.256], [-7.22, -10.386, 16.267], [-3.87, -3.133, 16.279], [-4.705, -12.454, 16.278], [-9.282, -5.715, 16.285], [-4.115, -9.466, 16.333], [-10.867, -6.99, 18.72], [-7.781, -5.936, 18.811], [-4.849, -4.897, 18.697], [-1.869, -3.977, 18.711], [-11.211, -9.985, 18.857], [-8.179, -8.913, 18.796], [-5.148, -7.94, 18.818], [-11.658, -12.984, 18.792], [-8.572, -11.91, 18.807], [-5.537, -10.974, 18.868], [-7.626, -2.918, 18.666], [-4.65, -1.798, 18.794], [-1.602, -0.928, 18.694], [-3.824, -6.403, 21.332], [-9.565, -5.446, 21.296], [-6.59, -4.402, 21.267], [-3.602, -3.37, 21.252], [-4.222, -9.443, 21.417], [-9.914, -8.484, 21.363], [-6.879, -7.438, 21.385], [-4.593, -12.475, 21.418], [-10.284, -11.517, 21.402], [-7.247, -10.456, 21.435], [-9.343, -2.406, 21.235], [-6.358, -1.394, 21.31], [-3.256, -0.359, 21.323]]}, "structure_relaxed_in_r2scan": {"lattice_angstrom": [[-8.74, 0.0, 0.0], [-4.37, -13.11, 0.0], [5.181, 6.511, 38.49]], "species": ["Mg", "Mg", "Mg", "Mg", "Mg", "Mg", "Mg", "Mg", "Mg", "Mg", "Mg", "Mg", "Mg", "Mg", "Mg", "Mg", "Mg", "Mg", "Mg", "Mg", "Mg", "Mg", "Mg", "Mg", "Mg", "Sb", "Sb", "Sb", "Sb", "Sb", "Sb", "Al", "Al", "Al", "Al", "Al", "Al", "Sb", "Sb", "Sb", "Sb", "Sb", "Sb", "Al", "Al", "Al", "Al", "Al", "Al", "Sb", "Sb", "Sb", "Sb", "Sb", "Sb", "Al", "Al", "Al", "Al", "Al", "Al", "Sb", "Sb", "Sb", "Sb", "Sb", "Sb", "Al", "Al", "Al", "Al", "Al", "Al", "Sb", "Sb", "Sb", "Sb", "Sb", "Sb", "Al", "Al", "Al", "Al", "Al", "Al", "Sb", "Sb", "Sb", "Sb", "Sb", "Sb", "Al", "Al", "Al", "Al", "Al", "Al", "Sb", "Sb", "Sb", "Sb", "Sb", "Sb", "Al", "Al", "Al", "Al", "Al", "Al", "Sb", "Sb", "Sb", "Sb", "Sb", "Sb", "Mg", "Mg", "Mg", "Mg", "Mg", "Mg", "Mg", "Mg", "Mg", "Mg", "Mg", "Sb", "Mg", "Mg", "Mg", "Mg", "Mg", "Mg", "Mg", "Mg", "Mg", "Mg", "Mg", "Mg", "Mg", "Mg", "Mg", "Mg", "Mg", "Mg", "Mg", "Mg", "Mg", "Mg", "Mg", "Mg", "Mg", "Mg", "Mg", "Mg", "Mg", "Mg", "Mg", "Mg", "Mg", "Mg", "Mg", "Mg", "Mg", "Mg", "Mg"], "cartesian_positions_angstrom": [[-7.108, -10.42, -14.747], [-9.809, -8.309, -14.738], [-4.068, -9.403, -14.72], [-6.649, -7.447, -14.646], [-10.043, -11.308, -14.701], [-3.341, -3.372, -14.566], [-5.989, -1.209, -14.579], [-2.838, -0.348, -14.624], [-4.275, -12.354, -14.621], [-3.597, -6.391, -14.547], [-9.282, -5.358, -14.513], [-9.039, -2.299, -14.523], [-6.366, -4.314, -14.425], [-8.762, -12.558, -12.192], [-8.63, -9.378, -12.231], [-4.375, -4.916, -12.01], [-4.481, -8.066, -12.083], [-11.48, -10.903, -12.048], [-5.925, -10.985, -12.034], [-10.453, -6.551, -11.92], [-8.717, -3.805, -11.94], [-8.652, -0.655, -11.982], [-2.641, -2.163, -11.854], [-7.246, -6.486, -11.87], [-5.928, -2.252, -11.758], [-10.929, -8.772, -10.183], [-6.568, -8.776, -10.153], [-2.191, -4.382, -10.048], [-6.539, -13.054, -10.115], [-10.895, -13.053, -10.115], [-6.554, -4.412, -10.006], [-4.363, -8.741, -8.542], [-8.759, -8.751, -8.544], [-13.099, -13.097, -8.503], [-8.716, -13.09, -8.504], [-8.763, -4.371, -8.44], [-4.349, -4.372, -8.44], [-8.744, -6.584, -6.954], [-8.74, -2.166, -6.943], [-4.369, -6.58, -6.948], [-4.37, -2.162, -6.95], [-8.74, -10.911, -6.956], [-4.368, -10.911, -6.96], [-6.555, -10.925, -5.408], [-6.555, -6.555, -5.408], [-10.925, -10.925, -5.408], [-2.185, -6.555, -5.408], [-2.185, -2.185, -5.408], [-6.555, -2.185, -5.408], [-6.555, -8.74, -3.863], [-6.555, -4.37, -3.863], [-10.925, -8.74, -3.863], [-2.185, -4.37, -3.863], [-6.555, -13.11, -3.863], [-10.925, -13.11, -3.863], [0.0, 0.0, -2.318], [-4.37, -8.74, -2.318], [-4.37, 0.0, -2.318], [-8.74, -8.74, -2.318], [-8.74, -4.37, -2.318], [-4.37, -4.37, -2.318], [-4.37, -10.925, -0.772], [-4.37, -6.555, -0.772], [-8.74, -10.925, -0.772], [-8.74, -6.555, -0.772], [-8.74, -2.185, -0.772], [-4.37, -2.185, -0.772], [-6.555, -2.185, 0.772], [-10.925, -10.925, 0.772], [-2.185, -2.185, 0.772], [-6.555, -10.925, 0.772], [-6.555, -6.555, 0.772], [-10.925, -6.555, 0.772], [-10.925, -13.11, 2.318], [-10.925, -8.74, 2.318], [-6.555, -13.11, 2.318], [-6.555, -8.74, 2.318], [-6.555, -4.37, 2.318], [-2.185, -4.37, 2.318], [-4.37, -4.37, 3.863], [-4.37, 0.0, 3.863], [-8.74, -4.37, 3.863], [0.0, 0.0, 3.863], [-4.37, -8.74, 3.863], [-8.74, -8.74, 3.863], [-4.37, -2.185, 5.408], [-8.74, -10.925, 5.408], [-8.74, -2.185, 5.408], [-4.37, -10.925, 5.408], [-4.37, -6.555, 5.408], [-8.74, -6.555, 5.408], [-2.184, -6.589, 6.967], [-2.186, -2.153, 6.969], [-6.555, -6.632, 6.927], [-6.554, -2.108, 6.929], [-10.926, -10.917, 6.958], [-6.554, -10.929, 6.96], [-6.551, -4.372, 8.336], [-6.544, -8.766, 8.53], [-10.924, -13.079, 8.527], [-6.551, -13.092, 8.533], [-10.92, -8.756, 8.535], [-2.186, -4.372, 8.492], [-8.618, -4.363, 9.956], [-4.489, -4.38, 9.966], [-8.728, -8.734, 10.082], [-8.735, -0.005, 10.087], [-4.363, -8.727, 10.095], [-4.37, -0.007, 10.08], [-8.722, -6.506, 11.602], [-4.381, -2.234, 11.604], [-4.372, -6.515, 11.654], [-8.729, -2.22, 11.628], [-4.369, -10.92, 11.73], [-8.726, -10.926, 11.708], [-2.177, -4.364, 11.748], [-6.528, -2.828, 13.412], [-6.599, -5.965, 13.435], [-10.869, -7.099, 13.447], [-10.95, -10.31, 13.535], [-2.209, -1.629, 13.435], [-6.509, -11.552, 13.562], [-5.068, -8.649, 13.672], [-8.028, -0.093, 13.662], [-4.935, -0.017, 13.646], [-8.171, -8.742, 13.686], [-2.139, -4.348, 14.556], [-9.965, -8.603, 16.142], [-3.802, -6.336, 16.166], [-6.585, -4.422, 16.107], [-6.749, -7.461, 16.185], [-6.409, -1.36, 16.137], [-9.294, -2.44, 16.109], [-3.303, -0.255, 16.174], [-10.354, -11.539, 16.268], [-7.254, -10.417, 16.3], [-3.886, -3.144, 16.296], [-4.734, -12.465, 16.289], [-9.292, -5.732, 16.322], [-4.126, -9.512, 16.355], [-10.85, -6.986, 18.713], [-7.776, -5.936, 18.818], [-4.848, -4.888, 18.708], [-1.881, -3.973, 18.717], [-11.208, -9.965, 18.859], [-8.18, -8.898, 18.798], [-5.146, -7.931, 18.806], [-11.655, -12.963, 18.769], [-8.573, -11.891, 18.817], [-5.545, -10.961, 18.868], [-7.616, -2.906, 18.68], [-4.642, -1.778, 18.77], [-1.605, -0.928, 18.68], [-3.836, -6.418, 21.316], [-9.572, -5.461, 21.303], [-6.594, -4.404, 21.258], [-3.612, -3.372, 21.246], [-4.255, -9.456, 21.426], [-9.941, -8.494, 21.325], [-6.893, -7.454, 21.362], [-4.59, -12.483, 21.426], [-10.276, -11.513, 21.414], [-7.271, -10.46, 21.426], [-9.35, -2.409, 21.237], [-6.356, -1.395, 21.281], [-3.24, -0.359, 21.321]]}}], "notes_on_the_results": {"notes": ["in cells 1, 2, 3 and 4 the two interfaces together are rich in the semiconductor's anions, as the search could choose among a face's endings and add atoms; a real contact with fewer to draw on could have another barrier", "the chemical potentials given are in the middle of the range that the two crystals allow; the search could add or remove atoms at those, as if from a reservoir, and the interface energy includes what that gained; had the two crystals been their only source, with pure elements left over, the same cells would give about 0.3 J/m², or less if those elements reacted in turn", "in 2 of its 4 cells the two crystals have mixed, so the interface isn't abrupt: the barrier there is that of the mixed layer found, and not of the contact's own crystal and face, and the interface energy includes the heat of that reaction, as far as this thin cell and short search let it go", "in cell 3 the thin contact has sheared, changed its structure or lost its order, as most atoms in its middle have left its crystal's sites, and the interface energy includes what that gained"]}, "run_times": ["structure search with the learned potential PET-MAD, 8 runs (86 to 166 atoms): 361 to 1,148 s each on 16 vCPUs (AMD EPYC, Intel Xeon).", "r²SCAN relaxation in our DFT code, 4 runs (86 to 166 atoms): 83 to 179 s each on 16 vCPUs (AMD EPYC, Intel Xeon).", "r²SCAN single point in our DFT code (86 atoms): 266 s on 16 vCPUs (AMD EPYC).", "r²SCAN single point in our DFT code, 3 runs (108 to 166 atoms): 70 to 196 s each on 16 vCPUs (AMD EPYC)."]}